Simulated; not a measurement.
{"material": "HfO2 with Gd on 6.25% of the cation sites and compensating vacancies on 1.56% of the O sites, stress-free", "series": ["Fluorite oxides with 2 Gd on cation sites and 1 anion vacancy, in a cell of 32 formula units, stress-free: the host changes", "HfO2 with 2 X on cation sites and 1 anion vacancy, in a cell of 32 formula units, stress-free: the element X changes", "HfO2 with 2n Gd on cation sites and n anion vacancies, in a cell of 32 formula units, stress-free: the number n changes"], "method": "Plane-wave PAW DFT in our DFT code, with static nuclei, in a neutral periodic cell of 32 formula units, Hf30Gd2O63. Structures were searched with the learned potential PET-MAD, which also proposed the steps, and relaxed on r²SCAN+rVV10's forces at the k-point (¼, ¼, ¼). Values in r²SCAN, PBEsol and LDA are each relaxed again in that functional, on its own lattice, and HSE06's are single points on the r²SCAN+rVV10 structures. Energies, gaps and charges are taken on four k-points that include Γ, after a search for lower electronic states, which also tries spin in the main method, and in the others if the gap is narrow. A gap is between the last filled and the first empty level there, a defect's included. The smooth cutoff is centred at 570 eV, or 510 eV in HSE06. The cell's edges are free and its angles held, but for the monoclinic phase's own. The polar phase's long axis is a, its polar and spacer layers alternate along b, and its polar axis is c. Space groups are those of the pure oxides. Each phase was tested for a plateau by relaxing its atoms further, towards 0.001 eV/Å, and then its cell if they moved, and any fall of over 0.5 meV per formula unit was kept. The cations are in one fixed quasi-random arrangement. The 4f shell of Gd is held in the core. Coordinations are Hoppe's effective ones, with their weighted bond lengths. PET-MAD tried each compensating vacancy or guest anion on each site in turn, separately in each stress-free phase. The search for the tetragonal phase leans against forms in which Hf and Zr lose their eighth bond, and of two searches for a sevenfold phase, one that keeps it whole is preferred to one that half collapses. Two cells' levels are lined up by the mean electrostatic potential at their O atoms. There is no vibrational, surface or interface energy.", "known_errors": ["The checks against measurements give mean differences, for r²SCAN+rVV10 unless another method is named. Our marks were set beforehand. A value's is in brackets, and changes between compositions or stresses have to be within 50% of their size, with 80% going the right way.", "The polar phase's lattice constants, against measured ones of HfO2 with Ce, Y or Zr and of ZrO2: 0.6% off on 16 values (mark 1%). This met our marks.", "The HSE06 gap, against a film of Hf0.5Zr0.5O2: 6% too high on 1 value (mark 10%). This met our marks.", "The tetragonal phase's energy over the monoclinic's at 0 K, against the heats of that change in hot HfO2 and ZrO2: 28% too high on 2 values (mark 30%); the change is 98% off. This missed our marks.", "Whether the dopants with which one lab found a high remanent polarisation (Y, La, Sr, Ba, Nd, Sm and Er) favour polar over monoclinic HfO2, at 6.25%, more than those with a low one (Al, Ga, In, Mg, Co and Ni): 42 of 42 pairs go the right way. This met our marks. The order within either group wasn't tested.", "Which way HfO2's phases move with more Y, Sr, Ba, Mg or Ce, against experiment: 5 of 6 go the right way. This met our marks. The wrong one is Mg's.", "Other dopants weren't checked, nor the effects of vacancies or strain.", "VASP's r²SCAN+rVV10 differs by 6% on 23 energies (of 36 meV per formula unit on average).", "In undoped crystals, on 33 energies (of 47 meV per formula unit on average), the differences from the RPA are 6% for r²SCAN+rVV10, 33% for r²SCAN, 13% for PBEsol, 35% for LDA and 50% for HSE06.", "A doped cell's stress-free phases are searched twice, the second time harder. So a lower form may remain.", "Another quasi-random arrangement of the dopants changed 84 energies between phases by 24% on average, and 28 meV per formula unit at most."], "doubts": ["Some of these results are doubtful; see the notes after them."], "energy_over_the_polar_phase_meV_per_formula_unit": {"monoclinic (P2₁/c)": {"r²SCAN+rVV10": -29.7, "r²SCAN": -48.5, "PBEsol": -47.7, "LDA": -34.7, "HSE06": -59.4, "methods_agree_on_the_sign": "yes"}, "antipolar orthorhombic (Pbca)": {"r²SCAN+rVV10": -15.0, "r²SCAN": -12.5, "PBEsol": -11.1, "LDA": -10.8, "HSE06": -10.0, "methods_agree_on_the_sign": "yes"}, "tetragonal (P4₂/nmc)": {"r²SCAN+rVV10": 40.4, "r²SCAN": 36.5, "PBEsol": 36.6, "LDA": 24.9, "HSE06": 37.9, "methods_agree_on_the_sign": "yes"}, "non-polar orthorhombic (Pbcn)": {"r²SCAN+rVV10": 87.2, "r²SCAN": 47.2, "PBEsol": 83.3, "HSE06": 29.5, "methods_agree_on_the_sign": "yes among these, but there is no value in LDA"}}, "lowest_of_these": {"r²SCAN+rVV10": "monoclinic", "r²SCAN": "monoclinic", "PBEsol": "monoclinic", "LDA": "monoclinic", "HSE06": "monoclinic"}, "r²SCAN+rVV10_over_the_polar_phase_in_two_other_quasi_random_arrangements_searched_once_meV_per_formula_unit": [{"monoclinic": -34.5, "antipolar": -21.8, "tetragonal": 26.7, "Pbcn": 70.8}, {"monoclinic": -31.4, "antipolar": -15.3, "tetragonal": 30.5, "Pbcn": 77.3}], "changes": {"from": "HfO2, stress-free", "the monoclinic (P2₁/c) phase's energy over the polar phase's, in meV per formula unit": {"r²SCAN+rVV10": 14.5, "r²SCAN": 13.2, "PBEsol": 13.1, "LDA": 14.9, "HSE06": 9.9, "methods_agree_on_the_sign": "yes"}, "the antipolar orthorhombic (Pbca) phase's energy over the polar phase's, in meV per formula unit": {"r²SCAN+rVV10": 4.8, "r²SCAN": 3.5, "PBEsol": 5.6, "LDA": 7.8, "HSE06": 3.4, "methods_agree_on_the_sign": "yes"}, "the tetragonal (P4₂/nmc) phase's energy over the polar phase's, in meV per formula unit": {"r²SCAN+rVV10": -40.9, "r²SCAN": -46.2, "PBEsol": -38.7, "LDA": -43.4, "HSE06": -39.3, "methods_agree_on_the_sign": "yes"}, "the non-polar orthorhombic (Pbcn) phase's energy over the polar phase's, in meV per formula unit": {"r²SCAN+rVV10": 21.3, "r²SCAN": 26.8, "PBEsol": 20.7, "HSE06": 33.6, "methods_agree_on_the_sign": "yes among these, but there is no value in LDA"}, "the polar phase's gap, in eV": {"r²SCAN+rVV10": -1.17, "r²SCAN": -1.1, "PBEsol": -0.98, "LDA": -1.01, "HSE06": -1.23, "methods_agree_on_the_sign": "yes"}, "the polar phase's last filled and first empty levels, in eV": {"HSE06": [0.01, -1.23]}}, "phases": {"polar orthorhombic (Pca2₁)": {"search": "PET-MAD relaxed 91 starts, of which 91 kept this phase, and r²SCAN+rVV10 refined 18.", "r²SCAN+rVV10": {"a_b_c_A": [5.251, 5.036, 5.076], "volume_per_cation_site_A3": 33.56, "by_element": {"Gd": {"coordination": 6.4, "bond_A": 2.29, "bader_charge_e": 2.2}, "Hf": {"coordination": 6.7, "bond_A": 2.129, "bader_charge_e": 2.73}, "O": {"coordination": 3.4, "bond_A": 2.134, "bader_charge_e": -1.37}}, "mean_anion_shifts_from_fluorite_A": {"tetragonal_along_a": 0.345, "polar_along_c": 0.274, "antipolar_along_c": 0.274}, "rms_shift_from_the_pure_phase_A": 0.1}, "r²SCAN": {"a_b_c_A": [5.267, 5.049, 5.092]}, "PBEsol": {"a_b_c_A": [5.247, 5.036, 5.074]}, "LDA": {"a_b_c_A": [5.199, 4.996, 5.029]}, "gap_eV": {"r²SCAN+rVV10": 3.81, "r²SCAN": 3.88, "PBEsol": 3.4, "LDA": 3.36, "HSE06": 4.91}, "lowest_sites_found": [{"what": "anion vacancy", "bonded_sites": ["Gd", "Hf", "Hf"], "nearest_dopant_A": 2.0}]}, "monoclinic (P2₁/c)": {"search": "PET-MAD relaxed 91 starts, of which 91 kept this phase, and r²SCAN+rVV10 refined 14.", "r²SCAN+rVV10": {"a_b_c_A": [5.298, 5.135, 5.192], "angles_deg": [90.0, 90.0, 99.2], "volume_per_cation_site_A3": 34.85, "by_element": {"Gd": {"coordination": 6.8, "bond_A": 2.29, "bader_charge_e": 2.2}, "Hf": {"coordination": 6.6, "bond_A": 2.123, "bader_charge_e": 2.72}, "O": {"coordination": 3.4, "bond_A": 2.13, "bader_charge_e": -1.36}}}, "r²SCAN": {"a_b_c_A": [5.326, 5.155, 5.194], "angles_deg": [90.0, 90.0, 99.4]}, "PBEsol": {"a_b_c_A": [5.302, 5.137, 5.188], "angles_deg": [90.0, 90.0, 99.5]}, "LDA": {"a_b_c_A": [5.248, 5.09, 5.151], "angles_deg": [90.0, 90.0, 99.5]}, "gap_eV": {"r²SCAN+rVV10": 4.3, "r²SCAN": 4.37, "PBEsol": 3.84, "LDA": 3.78, "HSE06": 5.44}, "last_filled_and_first_empty_levels'_shifts_from_the_polar_phase_eV": {"HSE06": [0.05, 0.58]}, "lowest_sites_found": [{"what": "anion vacancy", "bonded_sites": ["Hf", "Hf", "Hf"], "nearest_dopant_A": 3.6}]}, "antipolar orthorhombic (Pbca)": {"search": "PET-MAD relaxed 91 starts, of which 91 kept this phase, and r²SCAN+rVV10 refined 14.", "r²SCAN+rVV10": {"a_b_c_A": [5.239, 5.027, 5.074], "volume_per_cation_site_A3": 33.41, "by_element": {"Gd": {"coordination": 6.9, "bond_A": 2.314, "bader_charge_e": 2.21}, "Hf": {"coordination": 6.7, "bond_A": 2.128, "bader_charge_e": 2.73}, "O": {"coordination": 3.4, "bond_A": 2.133, "bader_charge_e": -1.37}}}, "r²SCAN": {"a_b_c_A": [5.249, 5.043, 5.09]}, "PBEsol": {"a_b_c_A": [5.236, 5.027, 5.072]}, "LDA": {"a_b_c_A": [5.193, 4.984, 5.027]}, "gap_eV": {"r²SCAN+rVV10": 4.45, "r²SCAN": 4.51, "PBEsol": 3.94, "LDA": 3.91, "HSE06": 5.56}, "last_filled_and_first_empty_levels'_shifts_from_the_polar_phase_eV": {"HSE06": [-0.12, 0.54]}, "lowest_sites_found": [{"what": "anion vacancy", "bonded_sites": ["Hf", "Hf", "Hf", "Hf"], "nearest_dopant_A": 4.1}]}, "tetragonal (P4₂/nmc)": {"search": "PET-MAD relaxed 107 starts, of which 106 kept this phase, and r²SCAN+rVV10 refined 18.", "r²SCAN+rVV10": {"a_b_c_A": [5.157, 5.07, 5.081], "volume_per_cation_site_A3": 33.21, "by_element": {"Gd": {"coordination": 7.8, "bond_A": 2.342, "bader_charge_e": 2.22}, "Hf": {"coordination": 6.7, "bond_A": 2.141, "bader_charge_e": 2.74}, "O": {"coordination": 3.4, "bond_A": 2.151, "bader_charge_e": -1.37}}, "rms_shift_from_the_pure_phase_A": 0.15, "share_of_Hf_and_Zr_with_eight_bonds_of_those_that_vacancies_allow": 0.99}, "r²SCAN": {"a_b_c_A": [5.176, 5.113, 5.112]}, "PBEsol": {"a_b_c_A": [5.147, 5.067, 5.079]}, "LDA": {"a_b_c_A": [5.085, 5.024, 5.038]}, "gap_eV": {"r²SCAN+rVV10": 4.98, "r²SCAN": 4.82, "PBEsol": 4.38, "LDA": 4.28, "HSE06": 6.14}, "last_filled_and_first_empty_levels'_shifts_from_the_polar_phase_eV": {"HSE06": [-0.11, 1.13]}, "lowest_sites_found": [{"what": "anion vacancy", "bonded_sites": ["Hf", "Hf", "Hf", "Hf"], "nearest_dopant_A": 4.0}]}, "non-polar orthorhombic (Pbcn)": {"search": "PET-MAD relaxed 91 starts, of which 91 kept this phase, and r²SCAN+rVV10 refined 13.", "r²SCAN+rVV10": {"a_b_c_A": [5.63, 4.97, 5.197], "volume_per_cation_site_A3": 36.36, "by_element": {"Gd": {"coordination": 5.7, "bond_A": 2.276, "bader_charge_e": 2.21}, "Hf": {"coordination": 5.7, "bond_A": 2.078, "bader_charge_e": 2.73}, "O": {"coordination": 2.9, "bond_A": 2.085, "bader_charge_e": -1.37}}}, "r²SCAN": {"a_b_c_A": [5.708, 4.953, 5.232]}, "PBEsol": {"a_b_c_A": [5.654, 4.963, 5.2]}, "gap_eV": {"r²SCAN+rVV10": 3.87, "r²SCAN": 3.87, "PBEsol": 3.51, "HSE06": 4.98}, "last_filled_and_first_empty_levels'_shifts_from_the_polar_phase_eV": {"HSE06": [-0.27, -0.2]}, "lowest_sites_found": [{"what": "anion vacancy", "bonded_sites": ["Gd", "Hf", "Hf"], "nearest_dopant_A": 2.0}]}}, "r²SCAN+rVV10_structure_of_the_polar_phase": {"cell_A": [[10.502, 0.0, 0.0], [0.0, 10.073, 0.0], [0.0, 0.0, 10.152]], "fractional_positions": {"Gd": "0.0109 0.0039 0.0029; 0.2376 0.5077 0.2544", "Hf": "0.0156 0.0092 0.4989; 0.9810 0.2451 0.2519; 0.9807 0.2423 0.7508; 0.0150 0.5100 0.0002; 0.0157 0.5096 0.5029; 0.9848 0.7412 0.2503; 0.9824 0.7385 0.7484; 0.2344 0.0135 0.2546; 0.2321 0.0050 0.7455; 0.2605 0.2316 0.9817; 0.2644 0.2397 0.5037; 0.2332 0.5091 0.7503; 0.2667 0.7423 0.9984; 0.2662 0.7445 0.5018; 0.5166 0.0084 0.0022; 0.5177 0.0065 0.5031; 0.5018 0.2361 0.2586; 0.4851 0.2414 0.7516; 0.5144 0.5105 0.9958; 0.5135 0.5127 0.4963; 0.4844 0.7459 0.2489; 0.4836 0.7414 0.7498; 0.7395 0.0077 0.2500; 0.7334 0.0082 0.7514; 0.7649 0.2444 0.0008; 0.7675 0.2422 0.5025; 0.7318 0.5127 0.2495; 0.7312 0.5087 0.7471; 0.7668 0.7378 0.9957; 0.7664 0.7426 0.5000", "O": "0.1444 0.1570 0.1296; 0.1166 0.1494 0.3758; 0.1309 0.1440 0.6229; 0.1225 0.1502 0.8661; 0.0605 0.4086 0.1779; 0.1765 0.4071 0.4480; 0.0630 0.4133 0.6891; 0.1887 0.4132 0.9427; 0.1267 0.6573 0.1209; 0.1156 0.6480 0.3787; 0.1340 0.6444 0.6252; 0.1166 0.6407 0.8723; 0.0703 0.9148 0.2039; 0.1888 0.9178 0.4384; 0.0650 0.9086 0.6793; 0.1912 0.9053 0.9202; 0.3856 0.1392 0.1254; 0.3721 0.1097 0.3752; 0.3850 0.1074 0.6244; 0.3684 0.0984 0.8726; 0.4161 0.3542 0.4052; 0.3148 0.3370 0.6833; 0.4283 0.3415 0.9295; 0.3880 0.6135 0.1210; 0.3732 0.6194 0.3804; 0.3816 0.6033 0.6262; 0.3666 0.6065 0.8733; 0.3216 0.8527 0.1731; 0.4334 0.8466 0.4277; 0.3196 0.8396 0.6782; 0.4390 0.8389 0.9296; 0.6373 0.1437 0.1279; 0.6215 0.1425 0.3805; 0.6346 0.1451 0.6284; 0.6124 0.1444 0.8788; 0.5504 0.4099 0.1751; 0.6735 0.4046 0.4236; 0.5636 0.4078 0.6734; 0.6788 0.4090 0.9258; 0.6331 0.6446 0.1241; 0.6169 0.6464 0.3738; 0.6307 0.6440 0.6222; 0.6176 0.6451 0.8722; 0.5675 0.9157 0.1827; 0.6846 0.9095 0.4294; 0.5664 0.9097 0.6800; 0.6834 0.9121 0.9326; 0.8782 0.1165 0.1331; 0.8671 0.1055 0.3789; 0.8834 0.1052 0.6254; 0.8580 0.1138 0.8712; 0.8093 0.3455 0.1808; 0.9286 0.3432 0.4306; 0.8155 0.3418 0.6781; 0.9344 0.3385 0.9328; 0.8805 0.6060 0.1236; 0.8647 0.6055 0.3732; 0.8805 0.6051 0.6237; 0.8646 0.5958 0.8725; 0.8220 0.8446 0.1725; 0.9332 0.8389 0.4324; 0.8142 0.8395 0.6793; 0.9283 0.8247 0.9215"}}, "notes_on_the_results": {"doubts": ["Of the Hf and Zr that could have eight bonds in the tetragonal cell, fewer keep them in r²SCAN (23%) than in r²SCAN+rVV10 (99%). So that cell has distorted there, and part of the difference between the functionals is one of structure.", "In LDA, the Pbcn phase relaxed to a structure nearer to the polar phase. It ended 0.10 Å rms from the pure polar phase, with 0 atoms over 0.7 Å from its sites, and 6% of the way to another variant of it."]}, "run_times": ["one phase's search with PET-MAD, and its r²SCAN+rVV10 relaxations in our DFT code, 15 runs (95 atoms): 610 to 2,079 s each on 4 vCPUs (AMD EPYC, Intel Xeon).", "one phase's search with PET-MAD, and its r²SCAN+rVV10 relaxations in our DFT code, 5 runs (95 atoms): 1,012 to 1,769 s each on 8 vCPUs (AMD EPYC).", "tighter r²SCAN+rVV10 relaxations of the phases in our DFT code, 15 runs (95 atoms): 71 to 733 s each on 8 vCPUs (AMD EPYC, Intel Xeon).", "r²SCAN+rVV10 single points in our DFT code, with a search for lower electronic states and Bader charges (95 atoms): 750 s on 16 vCPUs (AMD EPYC).", "the phases, bands and saddle relaxed again in r²SCAN, in our DFT code, with steps from PET-MAD (95 atoms): 1,989 s on 8 vCPUs (AMD EPYC).", "tighter r²SCAN relaxations of the phases in our DFT code (95 atoms): 323 s on 8 vCPUs (AMD EPYC).", "r²SCAN single points in our DFT code, with a search for lower electronic states (95 atoms): 436 s on 16 vCPUs (AMD EPYC).", "the phases, bands and saddle relaxed again in PBEsol, in our DFT code, with steps from PET-MAD (95 atoms): 1,235 s on 8 vCPUs (AMD EPYC).", "tighter PBEsol relaxations of the phases in our DFT code (95 atoms): 240 s on 8 vCPUs (AMD EPYC).", "PBEsol single points in our DFT code, with a search for lower electronic states (95 atoms): 257 s on 16 vCPUs (AMD EPYC).", "the phases, bands and saddle relaxed again in LDA, in our DFT code, with steps from PET-MAD (95 atoms): 1,878 s on 8 vCPUs (AMD EPYC).", "tighter LDA relaxations of the phases in our DFT code (95 atoms): 131 s on 8 vCPUs (AMD EPYC).", "LDA single points in our DFT code, with a search for lower electronic states (95 atoms): 228 s on 16 vCPUs (AMD EPYC).", "HSE06 single points in our DFT code, with a search for lower electronic states (95 atoms): 82 s on one H200.", "r²SCAN+rVV10 single points in our DFT code, with a search for lower electronic states, 3 runs (95 atoms): 144 to 371 s each on 16 vCPUs (AMD EPYC, Intel Xeon Platinum 8488C).", "HSE06 single points in our DFT code, with a search for lower electronic states (95 atoms): 86 s on one H100."]}